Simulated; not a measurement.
{"formula": "Ag3Sb4F24", "space_group": "I-43d", "property": "relaxed structure and formation energy", "method": {"name": "r²SCAN", "program": "dft", "known_error": "On oxides and halides in our tests, it missed measured formation enthalpies by 0.07 eV per atom and volumes by 1% on average. Its competing phases and elements may have used one too. Put on one zero, their energies agreed within 0.13 meV per atom in nine of ten, but about one magnetic run in fifty ended in another state."}, "notes": ["A learned potential took the relaxation's first steps, and DFT finished it. No distortion of lower symmetry was looked for, except any that an order of spins or orbitals brings, so the crystal may be unstable against one.", "The values with spin–orbit coupling rest on a further run, with no atom moved and the spins started along c. All the others leave it out.", "The hull is built from a list of measured and predicted phases of these elements, in the same method. Most of those were relaxed by a learned potential and then loosely by DFT, which in a few left the potential's cell as it was.", "In our tests the cohesive energies of 22 transition metals missed by 0.4 eV per atom on average, and a compound carries its elements' errors in proportion.", "The states at the Fermi level are averaged over about 0.1 eV.", "A label such as F1 counts that element's sites, in the structure's order.", "The formation energy is relative to fcc Ag, rhombohedral Sb and F₂ molecules.", "Our list of phases has no other structure of this formula, so none was compared.", "Without a U, r²SCAN can turn an insulating oxide or halide with moments into a metal.", "r²SCAN can give a metal moments that are too large, or that the real one lacks, and can choose the wrong order."], "caution": "Some of these results are doubtful; see the notes after them.", "values": {"formation_energy_eV_per_atom": -2.239, "energy_above_hull_meV_per_atom": 0, "cohesive_energy_eV_per_atom": 3.53, "band_gap_eV": 0.0, "states_at_fermi_level_per_eV_per_atom": 0.38, "unenhanced_sommerfeld_coefficient_mJ_per_K2_per_mol_of_atoms": 0.9, "density_g_per_cm3": 4.47, "volume_Å3_per_atom": 15.19, "magnetic_order": "ferromagnetic", "kind_of_order_is_decided_in_this_method": true, "net_moment_μB_per_formula_unit": 1.0, "formation_energy_with_spin_orbit_eV_per_atom": -2.234, "band_gap_with_spin_orbit_eV": 0.0, "states_at_fermi_level_with_spin_orbit_per_eV_per_atom": 0.39, "dimensions_of_bonding": 3, "is_polar": false, "nearest_neighbours_Å": {"Sb–F": 1.88, "Ag–F": 2.3}, "neighbours": {"Ag": "8 F (4 at 2.30 and 4 at 2.73 Å)", "Sb": "6 F (3 at 1.88 and 3 at 1.91 Å) [SbF₆ octahedron]", "F1": "1 Sb at 1.91 Å and 1 Ag at 2.30 Å (Sb–F–Ag 144°)", "F2": "1 Sb at 1.88 Å and 1 Ag at 2.73 Å (Sb–F–Ag 164°)"}, "lowest_mixture_of_other_formulas": [{"formula": "AgSbF6", "space_group": "Ia-3", "share_of_atoms": 0.516, "formation_energy_eV_per_atom": -2.225, "structure_is_from": "the Materials Project"}, {"formula": "AgSb2F12", "space_group": "P-1", "share_of_atoms": 0.484, "formation_energy_eV_per_atom": -2.231, "structure_is_from": "the Materials Project"}], "energy_above_that_mixture_meV_per_atom": -11}, "structure": {"cell": {"a": 12.349}, "sites": [["Ag", "12a", 0.375, 0, 0.25], ["Sb", "16c", 0.0621, 0.0621, 0.0621], ["F", "48e", 0.0144, 0.4341, 0.3965], ["F", "48e", 0.0125, 0.1348, 0.1865]], "relaxed_in": "r²SCAN", "before_relaxation": {"source": "a calculated one from the Materials Project", "space_group": "I-43d", "cell": {"a": 12.687}, "sites": [["Ag", "12a", 0.375, 0, 0.25], ["Sb", "16c", 0.0616, 0.0616, 0.0616], ["F", "48e", 0.0099, 0.4327, 0.3974], ["F", "48e", 0.0138, 0.1322, 0.185]]}}, "notes_on_the_results": {"notes": ["Through its 8 F, Ag shares corners with 8 Sb. Through its 6 F, Sb shares corners with 6 Ag.", "The relaxed crystal is itself among the listed phases, one from the Materials Project, and the Materials Project or the COD lists a sample in its space group.", "The Ag ions lie on a symmetry axis and, by a rough count from the net moment, may have their d level partly filled. Uniform strains that split it led to no clearly lower state, but no run started from a Jahn–Teller distortion that alternates from ion to ion. So r²SCAN could have missed a gap that needs such a distortion, or an order of the orbitals or charges.", "Any gap is under 0.05 eV. Its Fermi level lies about 0.3 eV above a gap of about 0.4 eV, with 4 electrons between them for every 62 atoms, and less than 0.1 eV below a gap of about 2.7 eV, with 2 holes between them for every 62 atoms. A functional without exact exchange, or a high symmetry, can spread out a carrier that the real crystal traps."]}, "run_times": {"relaxation_and_ground_state": ["The learned potential PET-MAD, first guess at the structure, which DFT may not use (62 atoms): 18 s on 4 vCPUs (AMD EPYC).", "r²SCAN single point, 15 runs: from 14 s (62 atoms, 3×3×3 k-mesh, spin-polarised, light settings) to 3.4 min (62 atoms, 5×5×5 k-mesh, spin-polarised) on 16 vCPUs (AMD EPYC), summing to 17 min.", "r²SCAN relaxation, 3 runs (62 atoms, spin-polarised): from 97 s (4×4×4 k-mesh, 7 steps) to 6.2 min (54 k-points, 10 steps) on 16 vCPUs (AMD EPYC), summing to 9.7 min.", "r²SCAN single point with band energies, 3 runs (62 atoms, 5×5×5 k-mesh, spin-polarised): from 1.8 min (bands at 12 k-points) to 2.1 min (bands at 19 k-points) on 16 vCPUs (AMD EPYC), summing to 5.9 min.", "r²SCAN single point with density of states (62 atoms, 3×3×3 k-mesh, 6×6×6 k-mesh for the density of states, spin-polarised): 3.0 min on 16 vCPUs (AMD EPYC).", "r²SCAN+SOC single point with density of states (62 atoms, 3×3×3 k-mesh, 6×6×6 k-mesh for the density of states): 47 min on 16 vCPUs (AMD EPYC).", "Together these used 22 vCPU-hours."]}}